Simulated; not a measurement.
{"formula": "Mn3Pt", "space_group": "I4/mmm", "property": "orbital make-up of the electronic states", "method": {"name": "r²SCAN, with Löwdin's projections of the states", "program": "our DFT code", "known_error": "In our tests on 61 crystals, our DFT code and VASP agreed within 0.05 eV on a centre and 1 point on a share nine times in ten, but another choice of orbitals often changes a share by 10 to 60% of itself, and typically moves a centre by 0.1 eV, or by 0.3 for an early metal's d and 0.7 for a metal's p."}, "notes": ["Our DFT code projects the states on free atoms' orbitals, made orthogonal by Löwdin's method, and our own script averages over energy, so counts and shares are approximate.", "A shell's centre is the mean energy of the middle 80% of its filled states, over all its element's atoms, and its marks are the means around their 10% and 90% points. Its count includes its share of the bonds, so a formally empty shell has one too.", "Energies are from the Fermi level, and states are counted down to −12 eV. A shell may have gaps between its marks, so its centre is a mean and needn't be a level. Weight in a distant band can pull a mark far out, and the centre too.", "Densities of states are of both spins, and are converged to about 5%, except beside narrow peaks and in dips. Those at the Fermi level are averaged over about 0.1 eV, so beside a steep edge they take in its tail.", "The rest of the states lies in shells that aren't named, such as most elements' outer s, or in no orbital, as between the atoms. Most metals' empty p shells aren't projected on, so their neighbours' counts and shares take in part of that weight.", "These states are calculated without spin–orbit coupling, which would split Pt 5d.", "The remaining notes are on the crystal's structure and ground state.", "r²SCAN can give a metal moments that are too large, or that the real one lacks, and can choose the wrong order.", "r²SCAN's large moments on Mn made several metals' volumes over 5% too large in our tests."], "caution": "The crystal's structure or ground state is in some doubt; see the notes after the results.", "structure": {"cell": {"a": 3.914, "c": 7.632}, "sites": [["Mn", "2a", 0, 0, 0], ["Mn", "4d", 0, 0.5, 0.25], ["Pt", "2b", 0, 0, 0.5]], "relaxed_in": "r²SCAN", "starting_structure": "a calculated one from the Alexandria database"}, "values": {"filled_shells": {"Mn 3d": {"electrons_per_atom": 5.6, "centre_eV": -3.37, "lower_mark_eV": -5.2, "upper_mark_eV": -1.5}, "Pt 5d": {"electrons_per_atom": 9.1, "centre_eV": -3.92, "lower_mark_eV": -5.4, "upper_mark_eV": -2.0}}, "states_at_the_fermi_level_per_eV_per_atom": 0.39, "mean_states_per_eV_per_atom_in_ranges_from_the_fermi_level": {"−1.5 to 0 eV": 0.49, "−0.3 to 0 eV": 0.39, "0 to 0.3 eV": 0.47, "0 to 1.5 eV": 0.83}, "shares_at_the_fermi_level_percent": {"Mn 3d": 60, "Pt 5d": 7, "the rest": 33}, "states_at_the_fermi_level_per_eV_per_atom_of_its_element": {"Mn 3d": 0.31, "Pt 5d": 0.11}}, "ground_state": {"method": "r²SCAN", "program": "our DFT code", "energy_above_hull_meV_per_atom": 0, "magnetic_order": "antiferromagnetic"}, "notes_on_the_results": {"notes": ["Within 1.5 eV of the Fermi level the density of states, per eV and atom and averaged over about 0.1 eV, is highest (1.36) at +0.85 eV. Within 1.5 eV of the Fermi level it is lowest (0.38) at −0.10 eV.", "The remaining notes are on the crystal's structure and ground state.", "A non-collinear magnetic order, of which none was calculated, is likely to be lower.", "In its magnetic order, a distortion strains the crystal by up to 2.6% and shifts atoms by up to 0.05 Å, which is averaged out in the structure that is given."]}, "run_times": {"this_property": ["Our DFT code, r²SCAN single point with density of states (8 atoms, 10×10×10 k-mesh, 19×19×19 k-mesh for the density of states, spin-polarised): 86 s on 16 vCPUs (AMD EPYC)."]}}